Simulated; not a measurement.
{"formula": "Dy2O3", "space_group": "C2/m", "property": "relaxed structure and formation energy", "method": {"name": "r²SCAN", "program": "our DFT code", "known_error": "On compounds of trivalent lanthanides with 4f in the core in our tests, it missed measured volumes by 1.5% and five formation enthalpies by 0.1 eV per atom on average. Its competing phases and elements may have used one too. Put on one zero, their energies agreed within 0.13 meV per atom in nine of ten, but about one magnetic run in fifty ended in another state."}, "notes": ["A learned potential took the relaxation's first steps, and DFT finished it. No distortion of lower symmetry was looked for, except any that an order of spins or orbitals brings, so the crystal may be unstable against one.", "The hull is built from a list of measured and predicted phases of these elements, in the same method. Most of those were relaxed by a learned potential and then loosely by DFT, which in a few left the potential's cell as it was.", "A label such as Dy1 counts that element's sites, in the structure's order.", "The relaxed crystal is itself among the listed phases, one from the Materials Project.", "Dy is calculated as trivalent, with its 4f electrons held in the core, so their moment and levels are left out. Its PAW file is pslibrary's, regenerated with an added f projector that was set by agreement with VASP.", "The gap in r²SCAN is usually too narrow, but the 4f levels that are left out, above all Pr's and Tb's, can really lie inside a wide gap, and make the real one narrower still."], "structure": {"cell": {"a": 13.91, "b": 3.486, "c": 8.596, "beta": 100.07}, "sites": [["Dy", "4i", 0.135, 0, 0.487], ["Dy", "4i", 0.1907, 0, 0.1373], ["Dy", "4i", 0.4669, 0, 0.1869], ["O", "2a", 0, 0, 0], ["O", "4i", 0.0287, 0, 0.6564], ["O", "4i", 0.2941, 0, 0.3764], ["O", "4i", 0.3251, 0, 0.0299], ["O", "4i", 0.3721, 0, 0.7175]], "relaxed_in": "r²SCAN", "before_relaxation": {"source": "a calculated one from the Open Quantum Materials Database", "space_group": "C2/m", "cell": {"a": 13.921, "b": 3.484, "c": 8.599, "beta": 100.13}, "sites": [["Dy", "4i", 0.135, 0, 0.4873], ["Dy", "4i", 0.191, 0, 0.1376], ["Dy", "4i", 0.4671, 0, 0.1869], ["O", "2a", 0, 0, 0], ["O", "4i", 0.0286, 0, 0.6564], ["O", "4i", 0.2943, 0, 0.3759], ["O", "4i", 0.3253, 0, 0.03], ["O", "4i", 0.3716, 0, 0.7172]]}}, "values": {"formation_energy_eV_per_atom": -3.877, "energy_above_hull_meV_per_atom": 27, "band_gap_eV": 4.56, "gap_is_direct": false, "least_direct_gap_eV": 4.73, "density_g_per_cm3": 9.06, "volume_Å3_per_atom": 13.68, "magnetic_order_without_4f_moments": "none", "dimensions_of_bonding": 3, "is_polar": false, "nearest_neighbours_Å": {"Dy–O": 2.19}, "neighbours": {"Dy1": "7 O at 2.23 to 2.56 Å", "Dy2": "7 O (6 at 2.23 to 2.40 and 1 at 2.71 Å)", "Dy3": "6 O at 2.19 to 2.47 Å [DyO₆ octahedron, uneven bonds, angles 81 to 108°; 1 more O at 3.13 Å]", "O1": "6 Dy (4 at 2.47 and 2 at 2.71 Å)", "O2": "4 Dy (2 at 2.20, 1 at 2.25 and 1 at 2.39 Å)", "O3": "4 Dy (2 at 2.23, 1 at 2.29 and 1 at 2.56 Å)", "O4": "4 Dy (1 at 2.19, 1 at 2.23 and 2 at 2.24 Å)", "O5": "5 Dy (1 at 2.25, 2 at 2.40 and 2 at 2.47 Å)"}, "shortest_distances_of_other_pairs_Å": {"Dy–Dy": 3.23}, "lowest_mixture_of_other_formulas": [{"formula": "Dy7O12", "space_group": "R-3", "share_of_atoms": 0.95, "formation_energy_eV_per_atom": -3.464, "structure_is_by_analogy": true}, {"formula": "Dy", "share_of_atoms": 0.05}], "energy_above_that_mixture_meV_per_atom": -586}, "measured": ["Measured on Dy2O3 (Ia-3): band gap 4.9 eV.", "Measured on Dy2O3 (Ia-3): band gap 5.0 eV.", "Measured on Dy2O3 (Ia-3): density 8.16 g/cm³.", "Measured on Dy2O3 (Ia-3): density 8300 kg/m³, or 8.3 g/cm³.", "Measured on Dy2O3 (Ia-3): formation enthalpy -1863.1 kJ/mol, or -3.8619 eV/atom (298 K).", "Measured on Dy2O3 (C-type, Ia-3): formation enthalpy -1869 kJ/mol.", "Measured on Dy2O3 (Ia-3): formation enthalpy -3.868 eV/atom (298 K).", "Measured on Dy2O3 (Ia-3): volume 15.01 Å³/atom (diffraction)."], "notes_on_the_results": {"notes": ["The formation energy is relative to hcp Dy (with weak ferromagnetic 5d moments in r²SCAN; another order or stacking of that metal may lie slightly lower) and O₂ molecules.", "The crystal lies 27 meV per atom above another structure of this formula, one from the Materials Project in space group Ia-3. That structure has a formation energy of −3.904 eV per atom and 14.9 Å³ per atom, and is listed with 40 atoms in its primitive cell. On its own mesh of k-points, that structure's gap is 4.5 eV in r²SCAN. The Materials Project or the COD lists a sample in that space group.", "Formation energies here have false steps from one lanthanide to the next. In our tests against measurement, and relative to La₂O₃, the sesquioxides in plain r²SCAN are bound too weakly by 0.4 eV for each Pr, 0.25 for Nd and 0.1 for Sm, and too strongly for Tb to Tm. The steps are smaller in alloys. The energy above the hull mostly cancels these steps. These calculations overstate the lanthanides' contraction. In our r²SCAN tests against measured cells, insulators' volumes were typically 2% too large with Pr or Nd and 1 to 2% too small with Dy to Tm, against 0.5% too large with Y, La or Lu.", "No moments survive from a start with parallel spins.", "The band gap is indirect, from Γ to the zone-boundary point k = (1, 0, 0). The least direct gap lies at a point near k = (0.88, 0, −0.06). Here k is in the reciprocal axes of the conventional cell."]}, "run_times": {"relaxation_and_ground_state": ["The learned potential PET-OMat, first guess at the structure, which DFT may not use (15 atoms): 12 s on 4 vCPUs (AMD EPYC).", "Our DFT code, r²SCAN single point (15 atoms, 60 k-points, spin-polarised): 12 s on 4 vCPUs (Intel Xeon 6975P-C).", "Our DFT code, r²SCAN single point (15 atoms, 225 k-points): 7 s on 16 vCPUs (Intel Xeon 6975P-C).", "Our DFT code, r²SCAN relaxation (15 atoms, 60 k-points, 5 steps): 13 s on 4 vCPUs (Intel Xeon 6975P-C).", "Our DFT code, r²SCAN single point with band energies (15 atoms, 60 k-points, bands at 89 k-points): 5 s on 16 vCPUs (AMD EPYC).", "Our DFT code, r²SCAN single point with band energies, 2 runs (15 atoms, 60 k-points): 9 s (bands at 25 k-points) and 10 s (bands at 11 k-points) on 4 vCPUs.", "Together these used 6.9 vCPU-minutes."]}}